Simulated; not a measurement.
{"formula": "Ba2Pt4Zn3Ga", "space_group": "P-4m2", "property": "relaxed structure and formation energy", "method": {"name": "r²SCAN", "program": "our DFT code", "known_error": "On alloys and other crystals with few anions or none in our tests, it missed measured formation enthalpies by 0.05 eV per atom and volumes by 1.5% on average. Its competing phases and elements may have used any of our builds. Put on one zero, their energies agreed within 0.13 meV per atom in nine of ten, but about one magnetic run in fifty ended in another state."}, "notes": ["A learned potential took the relaxation's first steps, and DFT finished it. No distortion of lower symmetry was looked for, except any that an order of spins or orbitals brings, so the crystal may be unstable against one.", "The values with spin–orbit coupling rest on a further run, with no atom moved. All the others leave it out. In our tests on six compounds, our DFT code and VASP differed by 0.01 eV per atom on average in the coupling's effect on the formation energy.", "The hull is built from a list of measured and predicted phases of these elements, in the same method. Most of those were relaxed by a learned potential and then loosely by DFT, which in a few left the potential's cell as it was.", "In our tests the cohesive energies of 22 transition metals missed by 0.4 eV per atom on average, and a compound carries its elements' errors in proportion.", "The states at the Fermi level are averaged over about 0.1 eV.", "A label such as Pt1 counts that element's sites, in the structure's order.", "The formation energy is relative to bcc Ba, fcc Pt, hcp Zn and α-Ga.", "Our list of phases has no other structure of this formula, so none was compared."], "values": {"formation_energy_eV_per_atom": -0.74, "energy_above_hull_meV_per_atom": 45, "cohesive_energy_eV_per_atom": 4.14, "band_gap_eV": 0.0, "states_at_fermi_level_per_eV_per_atom": 0.42, "unenhanced_sommerfeld_coefficient_mJ_per_K2_per_mol_of_atoms": 0.99, "density_g_per_cm3": 10.6, "volume_Å3_per_atom": 20.68, "magnetic_order": "none", "formation_energy_with_spin_orbit_eV_per_atom": -0.708, "band_gap_with_spin_orbit_eV": 0.0, "states_at_fermi_level_with_spin_orbit_per_eV_per_atom": 0.41, "dimensions_of_bonding": 3, "is_polar": false, "nearest_neighbours_Å": {"Pt–Ga": 2.57, "Pt–Zn": 2.57, "Ba–Zn": 3.37}, "neighbours": {"Ba": "6 Zn (4 at 3.37 and 2 at 3.50 Å), 8 Pt (4 at 3.38 and 4 at 3.44 Å) and 2 Ga at 3.50 Å", "Pt1 and Pt2": "4 Zn at 2.58 Å, 4 Pt at 3.13 Å and 4 Ba at 3.38 Å [distorted cuboctahedron]", "Pt3": "3 Zn (2 at 2.57 and 1 at 2.63 Å), 2 Ga at 2.57 Å and 4 Ba at 3.44 Å", "Zn1": "4 Pt at 2.57 Å, 4 Ga at 3.13 Å and 4 Ba at 3.50 Å", "Zn2": "5 Pt (4 at 2.58 and 1 at 2.63 Å) and 4 Ba at 3.37 Å", "Ga": "4 Pt at 2.57 Å, 4 Zn at 3.13 Å and 4 Ba at 3.50 Å"}, "lowest_mixture_of_other_formulas": [{"formula": "BaPt3Zn2", "space_group": "P6/mmm", "share_of_atoms": 0.36, "formation_energy_eV_per_atom": -0.799, "structure_is_from": "Alexandria"}, {"formula": "BaPt2Zn3", "space_group": "Cmcm", "share_of_atoms": 0.36, "formation_energy_eV_per_atom": -0.664, "structure_is_from": "Alexandria"}, {"formula": "BaPtGa", "space_group": "P2_13", "share_of_atoms": 0.18, "formation_energy_eV_per_atom": -0.92, "structure_is_from": "OQMD"}, {"formula": "BaPt2Ga2", "space_group": "P2_1/c", "share_of_atoms": 0.1, "formation_energy_eV_per_atom": -0.92, "structure_is_from": "the Materials Project"}], "energy_above_that_mixture_meV_per_atom": 45}, "structure": {"cell": {"a": 4.433, "c": 10.526}, "sites": [["Ba", "2g", 0, 0.5, 0.2427], ["Pt", "1a", 0, 0, 0], ["Pt", "1b", 0.5, 0.5, 0], ["Pt", "2g", 0, 0.5, 0.6236], ["Zn", "1c", 0.5, 0.5, 0.5], ["Zn", "2g", 0, 0.5, 0.8738], ["Ga", "1d", 0, 0, 0.5]], "relaxed_in": "r²SCAN", "before_relaxation": {"source": "a calculated one from the Alexandria database", "space_group": "P-4m2", "cell": {"a": 4.518, "c": 10.492}, "sites": [["Ba", "2g", 0, 0.5, 0.243], ["Pt", "1a", 0, 0, 0], ["Pt", "1b", 0.5, 0.5, 0], ["Pt", "2g", 0, 0.5, 0.6219], ["Zn", "1c", 0.5, 0.5, 0.5], ["Zn", "2g", 0, 0.5, 0.874], ["Ga", "1d", 0, 0, 0.5]]}}, "notes_on_the_results": {"notes": ["No lower state came from starting with parallel spins."]}, "run_times": {"relaxation_and_ground_state": ["The learned potential PET-MAD, first guess at the structure, which DFT may not use (10 atoms): 12 s on 4 vCPUs (AMD EPYC).", "Our DFT code, r²SCAN single point, 5 runs (10 atoms): from 15 s (192 k-points, light settings) to 42 s (192 k-points, spin-polarised, light settings) on 4 vCPUs, summing to 2.1 min.", "Our DFT code, r²SCAN relaxation (10 atoms, 196 k-points, 6 steps): 14 s on 16 vCPUs (AMD EPYC).", "Our DFT code, r²SCAN single point with band energies (10 atoms, 256 k-points, bands at 121 k-points): 18 s on 16 vCPUs (AMD EPYC).", "Our DFT code, r²SCAN single point with density of states (10 atoms, 147 k-points, 1,176-point k-mesh for the density of states): 19 s on 16 vCPUs (AMD EPYC).", "Our DFT code, r²SCAN+SOC single point with density of states (10 atoms, 147 k-points, 1,176-point k-mesh for the density of states): 56 s on 16 vCPUs (AMD EPYC).", "Together these used 38 vCPU-minutes."]}}